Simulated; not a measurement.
{"solid": "ZrAl2", "about": "A crystal that was calculated as a possible film or rival in conductors' atomic layer deposition. It may be unstable, or no solid at these temperatures. It was relaxed from a database's structure, with no shaking. No other forms were searched, so this needn't be the lowest or the usual one.", "method": "Plane-wave PAW DFT, with no Hubbard U or spin–orbit coupling. rev-vdW-DF2 made the structures, and the other functionals are single points on those. Each energy had a search for lower electronic states, and is extrapolated to no smearing. optB88-vdW is close kin to rev-vdW-DF2, so their agreement shows little, and RPBE has no dispersion, which leaves layered and molecular crystals strained or unbound. Every functional's thermal terms come from rev-vdW-DF2's harmonic phonons (by phonopy), at a fixed volume, with no electronic, magnetic or configurational entropy. Melting, sublimation and other changes of phase are ignored.", "lab_check": "Against 26 measured enthalpies of formation of silicides and aluminides, the mean absolute error was 0.032 eV an atom (5.9% of the mean size) in rev-vdW-DF2, 0.046 (8.6%) in r²SCAN+rVV10, 0.049 (9.1%) in optB88-vdW and 0.026 (4.8%) in RPBE. In rev-vdW-DF2, 226 differences between them of over 0.1 eV an atom (0.29 on average) were 15% off, and 100% had the right sign. So rev-vdW-DF2 met our pass mark (0.07 eV an atom and 15%, with differences under 50% off and 85% right in sign). Other solids weren't checked.", "formation_in_eV_an_atom": {"from": "solid Zr and solid Al", "static_energy": {"rev-vdW-DF2": -0.541, "r²SCAN+rVV10": -0.619, "optB88-vdW": -0.537, "RPBE": -0.535}, "agreement_on_that": "The methods agree on the sign, and range over 0.08 eV an atom, or 15% of their mean.", "enthalpy_at_298_K": {"rev-vdW-DF2": -0.537, "r²SCAN+rVV10": -0.615, "optB88-vdW": -0.533, "RPBE": -0.531}, "free_energy_at_200_°C": {"rev-vdW-DF2": -0.506, "r²SCAN+rVV10": -0.584, "optB88-vdW": -0.502, "RPBE": -0.5}, "free_energy_at_300_°C": {"rev-vdW-DF2": -0.499, "r²SCAN+rVV10": -0.577, "optB88-vdW": -0.495, "RPBE": -0.493}, "free_energy_at_400_°C": {"rev-vdW-DF2": -0.492, "r²SCAN+rVV10": -0.57, "optB88-vdW": -0.488, "RPBE": -0.486}}, "in_rev-vdW-DF2": {"space_group": "P6_3/mmc (194)", "volume_in_Å³_an_atom": 17.57, "shortest_distances_in_Å": {"Al–Al": 2.572, "Al–Zr": 3.097, "Zr–Zr": 3.242}, "structure": {"cell": {"a_Å": 5.277, "b_Å": 5.277, "c_Å": 8.746, "alpha": 90.0, "beta": 90.0, "gamma": 120.0}, "fractional_positions": "Zr 0.3333 0.6667 0.4353; Zr 0.6667 0.3333 0.9353; Zr 0.6667 0.3333 0.5647; Zr 0.3333 0.6667 0.0647; Al 0.1709 0.3417 0.7500; Al 0.8291 0.1709 0.2500; Al 0.3417 0.1709 0.2500; Al 0.6583 0.8291 0.7500; Al 0.0000 0.0000 0.0000; Al 0.0000 0.0000 0.5000; Al 0.8291 0.6583 0.2500; Al 0.1709 0.8291 0.7500"}, "phonons": {"atoms_in_the_supercell": 36, "highest_in_cm⁻¹_with_no_LO–TO_splitting": 471, "zero_point_energy_in_eV_an_atom": 0.043, "entropy_at_298_K_in_J/K_a_mole_of_formula_units": 76.4}}, "run_times": ["rev-vdW-DF2 relaxation of a crystal (12 atoms): 10 s on 16 vCPUs (AMD EPYC).", "rev-vdW-DF2 single point, with a search for lower electronic states (12 atoms): 34 s on 16 vCPUs (Intel Xeon).", "r²SCAN+rVV10 single point, with a search for lower electronic states (12 atoms): 58 s on 16 vCPUs (Intel Xeon).", "optB88-vdW single point, with a search for lower electronic states (12 atoms): 21 s on 16 vCPUs (AMD EPYC).", "RPBE single point, with a search for lower electronic states (12 atoms): 39 s on 16 vCPUs (Intel Xeon).", "rev-vdW-DF2 forces for phonopy's finite displacements, in the DFT code (36 atoms): 96 s on 16 vCPUs (Intel Xeon)."]}